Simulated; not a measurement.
{"formula": "KTaO3", "space_group": "Pm-3m", "property": "the elastic constants, and the bulk, shear and Young's moduli", "method": {"name": "small strains, starting from the crystal as relaxed in r²SCAN+D4", "program": "our DFT code", "run_in": "r²SCAN+D4", "as_run": ["Our DFT code strained the relaxed crystal, in r²SCAN+D4."], "in_general": "The cell is strained slightly along each independent direction, its atoms are relaxed, and the elastic constants are read from the stresses, in the ground state's own method and magnetic order. The moduli are Hill's means for a dense polycrystal at 0 K. They say how a perfect crystal gives at first, and nothing of when it yields or breaks. Our DFT code, VASP or ABINIT gives the forces and stresses, and our own scripts fit the constants to them. Outside our DFT code they also relax the atoms, and they correct VASP's stress for its cutoff."}, "notes": ["Our DFT code strained the relaxed crystal, in r²SCAN+D4."], "values": {"bulk_modulus_in_GPa": 211, "shear_modulus_in_GPa": 136, "Young's_modulus_in_GPa": 337}, "structure": {"cell": {"a": 3.985}, "sites": [["K", "1a", 0, 0, 0], ["Ta", "1b", 0.5, 0.5, 0.5], ["O", "3c", 0, 0.5, 0.5]], "relaxed_in": "r²SCAN+D4", "starting_structure": "a measured one from the Crystallography Open Database"}, "notes_on_the_results": {"notes": ["Elastic constants in GPa (atoms relaxed under strains of about 1%): C₁₁ = 468, C₁₂ = 82.8, C₄₄ = 108.", "A polycrystal, by Hill's mean: bulk modulus 211 GPa, shear modulus 136 GPa, Young's modulus 337 GPa, Poisson's ratio 0.23.", "A scan of these strained cells with the program dftd4 found no sharp step in D4."]}, "run_times": {"this_calculation": ["Our DFT code, r²SCAN+D4 relaxation in a fixed cell for the elastic constants, 3 runs (5 atoms, 250 k-points, 1 step): 4 to 6 s each on 4 vCPUs, summing to 14 s.", "dftd4, D4 dispersion coefficients under strain (5 atoms): 2 s on 4 vCPUs (AMD EPYC).", "Together these used 64 vCPU-seconds."]}}